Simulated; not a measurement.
{"formula": "CaUO2(SeO3)2", "space_group": "P-1", "property": "orbital make-up of the electronic states", "method": {"name": "r²SCAN, with Löwdin's projections of the states", "program": "our DFT code", "known_error": "In our tests on 61 crystals, our DFT code and VASP agreed within 0.05 eV on a centre and 1 point on a share nine times in ten, but another choice of orbitals often changes a share by 10 to 60% of itself, and typically moves a centre by 0.1 eV, or by 0.3 for an early metal's d and 0.7 for a metal's p."}, "notes": ["Our DFT code projects the states on free atoms' orbitals, made orthogonal by Löwdin's method, and our own script averages over energy, so counts and shares are approximate.", "A shell's centre is the mean energy of the middle 80% of its filled states, over all its element's atoms, and its marks are the means around their 10% and 90% points. Its count includes its share of the bonds, so a formally empty shell has one too.", "What a shell has below the lowest energy that is counted, as in the 2s bands of N, O and F, is left out, so its count can be short.", "Energies are from the valence-band top, and states are counted down to −12 eV. A shell may have gaps between its marks, so its centre is a mean and needn't be a level. Weight in a distant band can pull a mark far out, and the centre too.", "In reality the 5f states of U are much changed by spin–orbit coupling and by correlation, which are left out, so their figures are only a rough guide.", "The shares of the highest filled and the lowest empty state are means over any states that are degenerate with them. Those within 0.3 eV can differ, since a flatter band nearby can outweigh that state.", "The rest of the states lies in shells that aren't named, such as most elements' outer s, or in no orbital, as between the atoms. Most metals' empty p shells aren't projected on, so their neighbours' counts and shares take in part of that weight.", "The empty d shell of Ca is projected on for the shares, and not for the counts.", "The d shells of Ca and U are wide enough to take in part of the neighbours' states, so their weight in the filled states can be too high.", "These states are calculated without spin–orbit coupling, which would split Se 4p.", "The remaining notes are on the crystal's structure and ground state.", "Where empty 5f levels set the gap, that in r²SCAN can be far narrower than a hybrid functional's, and we haven't tested it against measurement.", "With spin–orbit coupling a gap in r²SCAN is usually too narrow, so it needn't be nearer the real one than the gap without."], "values": {"filled_shells": {"U 6d": {"electrons_per_atom": 1.7, "centre_eV": -3.63, "lower_mark_eV": -5.9, "upper_mark_eV": -2.1}, "U 5f": {"electrons_per_atom": 2.6, "centre_eV": -2.01, "lower_mark_eV": -3.7, "upper_mark_eV": -0.7}, "Se 4p": {"electrons_per_atom": 2.1, "centre_eV": -4.65, "lower_mark_eV": -6.1, "upper_mark_eV": -1.1}, "O 2p": {"electrons_per_atom": 4.7, "centre_eV": -2.51, "lower_mark_eV": -5.5, "upper_mark_eV": -0.7}}, "shares_within_0.3_eV_of_the_valence_band_top_percent": {"O 2p": 71, "Se 4p": 11, "U 5f": 4, "Ca 3d": 1, "the rest": 12}, "shares_within_0.3_eV_of_the_conduction_band_bottom_percent": {"U 5f": 95, "O 2p": 3, "Se 4p": 1, "the rest": 1}, "shares_of_the_highest_filled_state_percent": {"O 2p": 71, "Se 4p": 12, "U 5f": 3, "Ca 3d": 2, "the rest": 12}, "shares_of_the_lowest_empty_state_percent": {"U 5f": 99, "O 2p": 1}}, "structure": {"cell": {"a": 5.568, "b": 6.671, "c": 11.058, "alpha": 103.59, "beta": 93.37, "gamma": 110.81}, "sites": [["Ca", "2i", 0.1712, 0.2474, 0.4368], ["U", "2i", 0.3332, 0.7391, 0.8317], ["Se", "2i", 0.1836, 0.1864, 0.8734], ["Se", "2i", 0.2373, 0.7047, 0.3521], ["O", "2i", 0.0527, 0.6503, 0.9055], ["O", "2i", 0.0572, 0.5184, 0.6489], ["O", "2i", 0.1725, 0.9798, 0.7456], ["O", "2i", 0.1779, 0.9031, 0.4558], ["O", "2i", 0.389, 0.4174, 0.8406], ["O", "2i", 0.3905, 0.1781, 0.2503], ["O", "2i", 0.3877, 0.1265, 0.9701], ["O", "2i", 0.4281, 0.6234, 0.4353]], "relaxed_in": "r²SCAN", "starting_structure": "a calculated one from the Materials Project"}, "ground_state": {"method": "r²SCAN", "program": "our DFT code", "energy_above_hull_meV_per_atom": 0, "magnetic_order": "none"}, "run_times": {"this_property": ["Our DFT code, r²SCAN single point with density of states, 2 runs (24 atoms, 75 k-points, 660-point k-mesh for the density of states): 93 s to 1.8 min each on 16 vCPUs (AMD EPYC).", "Of these, the runs added for the analysis of the shells (methods run: r²SCAN) used 29 vCPU-minutes.", "Of these, the runs added for the analysis of the band edges (methods run: r²SCAN) used 25 vCPU-minutes.", "A calculation may also rest on runs that weren't added for it."]}}